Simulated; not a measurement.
{"formula": "LaAu3Sn2", "space_group": "Immm", "property": "Mössbauer parameters", "of": {"nucleus": "197Au"}, "method": {"name": "r²SCAN", "program": "dft", "known_error": "Those of linear gold(I) were 11 to 38% too small, and those of square-planar gold(III) up to 1.9 mm/s off, most of all where the measured one is near zero."}, "notes": ["Spin–orbit coupling is left out, which can move the gradients at and beside Au and Sn. In our tests it moved some heavy elements' by next to nothing, and Bi's in Bi₂Se₃ by over half.", "The line was fitted to shifts from −1.47 to +2.45 mm/s, so one outside that range may be further off."], "values": {"sites": {"Au1": {"isomer_shift_mm_per_s": null, "quadrupole_splitting_mm_per_s": 2.33, "Vzz_1e21_V_per_m2": 20.5, "asymmetry": 0.67, "Vzz_axis": "along c"}, "Au2": {"isomer_shift_mm_per_s": null, "quadrupole_splitting_mm_per_s": -0.53, "Vzz_1e21_V_per_m2": -4.87, "asymmetry": 0.38, "Vzz_axis": "towards a neighbouring Sn"}}}, "structure": {"cell": {"a": 4.848, "b": 7.784, "c": 14.956}, "sites": [["La", "4i", 0, 0, 0.1393], ["Au", "4g", 0, 0.3256, 0], ["Au", "8l", 0, 0.2278, 0.3137], ["Sn", "4h", 0, 0.3134, 0.5], ["Sn", "4j", 0.5, 0, 0.3245]], "relaxed_in": "r²SCAN", "starting_structure": "a calculated one from the Alexandria database"}, "ground_state": {"method": "r²SCAN", "program": "dft", "energy_above_hull_meV_per_atom": 39, "magnetic_order": "none"}, "notes_on_the_results": {"notes": ["The parameters are for atoms at rest. Velocities are for the γ ray of 77.3 keV. The splitting has the sign of eQVzz, for the ground level's tabulated quadrupole moment Q of +547 mb (Stone, IAEA, INDC(NDS)-0833, 2021). A site's number counts its element's sites in the structure's order.", "At Au1 the isomer shift comes out as +3.53 mm/s.", "At Au2 the isomer shift comes out as +3.32 mm/s.", "By Löwdin's projections in the DFT code, Au1's d orbitals hold 9.65 electrons, and dxy + dx²−y² − (dxz + dyz)/2 − dz² is −0.01, with z along the axis of Vzz; Au2's d orbitals hold 9.66 electrons, and dxy + dx²−y² − (dxz + dyz)/2 − dz² is +0.01, with z along the axis of Vzz. These counts move charge from anions to cations, so they compare only between sites with like neighbours, and to about 0.03 electron. A positive imbalance makes Vzz more positive, but uneven p orbitals, which aren't counted, often outweigh it.", "The isomer shift is against a source in Pt, from the density at the nucleus by a straight line that is fitted to the measured shifts of 12 sites. It misses those by nearly a fifth of their range, so the shift isn't given as a value."]}, "run_times": {"this_property": ["r²SCAN single point with electric field gradients (12 atoms, 648 k-points): 2.7 min on 4 vCPUs (Intel Xeon).", "r²SCAN single point with electric field gradients on a coarser k-mesh as a check (12 atoms, 320 k-points): 27 s on 4 vCPUs (Intel Xeon).", "r²SCAN single point (12 atoms, 320 k-points): 18 s on 16 vCPUs (AMD EPYC).", "Together these used 18 vCPU-minutes."]}}